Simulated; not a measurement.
{"formula": "Co3IrTe8", "space_group": "C2/m", "property": "electric field gradients and quadrupole couplings", "method": {"name": "r²SCAN+rVV10", "program": "dft", "known_error": "These runs use's own PAW data, which differ from the ground state's."}, "notes": ["The gradients are for atoms at rest. Vzz is the tensor's principal value of largest size. A coupling is the size of eQVzz/h, for the isotope's tabulated quadrupole moment Q (Stone, IAEA, INDC(NDS)-0833, 2021). A site's number counts its element's sites in the structure's order.", "Spin–orbit coupling is left out, which can move the gradients at and beside Ir and Te. In our tests it moved some heavy elements' by next to nothing, and Bi's in Bi₂Se₃ by over half."], "caution": "Some of these results are doubtful; see the notes after them.", "structure": {"cell": {"a": 11.052, "b": 7.592, "c": 8.595, "beta": 130.01}, "sites": [["Co", "2a", 0, 0, 0], ["Co", "4f", 0.25, 0.25, 0.5], ["Ir", "2b", 0, 0.5, 0], ["Te", "4i", 0.0486, 0, 0.3326], ["Te", "4i", 0.4491, 0, 0.6564], ["Te", "8j", 0.2083, 0.242, 0.172]], "relaxed_in": "r²SCAN+rVV10", "starting_structure": "a calculated one from the Alexandria database"}, "values": {"sites": {"Co1": {"Vzz_1e21_V_per_m2": 2.38, "asymmetry": 0.05, "isotope": "59Co", "quadrupole_coupling_size_MHz": 24.2, "highest_NQR_line_MHz": 5.18}, "Co2": {"Vzz_1e21_V_per_m2": 2.29, "asymmetry": 0.05, "isotope": "59Co", "quadrupole_coupling_size_MHz": 23.2, "highest_NQR_line_MHz": 4.98}, "Ir": {"Vzz_1e21_V_per_m2": 2.76, "asymmetry": 0.11, "Vzz_axis": "along a", "isotope": "191Ir", "quadrupole_coupling_size_MHz": 54.5, "highest_NQR_line_MHz": 27.3}, "Te1": {"Vzz_1e21_V_per_m2": 1.63, "asymmetry": 0.44}, "Te2": {"Vzz_1e21_V_per_m2": -5.84, "asymmetry": 0.68}, "Te3": {"Vzz_1e21_V_per_m2": 6.16, "asymmetry": 0.57}}}, "ground_state": {"method": "r²SCAN+rVV10", "program": "dft", "energy_above_hull_meV_per_atom": 34, "magnetic_order": "none"}, "notes_on_the_results": {"notes": ["At Ir, a coarser mesh of k-points changes the gradient by 10%.", "By Löwdin's projections in the DFT code, Ir's d orbitals hold 8.15 electrons, and dxy + dx²−y² − (dxz + dyz)/2 − dz² is 0.00, with z along the axis of Vzz. These counts move charge from anions to cations, so they compare only between sites with like neighbours, and to about 0.03 electron. A positive imbalance makes Vzz more positive, but uneven p orbitals, which aren't counted, often outweigh it.", "The gradient at Ir is less sure than the known error says.", "At Co1, Co2, Te1, Te2 and Te3, a coarser mesh of k-points may change the gradient by up to a quarter, or by 0.04 × 10²¹ V/m² where it is small."]}, "run_times": {"this_property": ["r²SCAN+rVV10 single point with electric field gradients (12 atoms, 672 k-points): 33 s on 16 vCPUs (Intel Xeon).", "r²SCAN+rVV10 single point with electric field gradients on a coarser k-mesh as a check (12 atoms, 336 k-points): 95 s on 4 vCPUs (Intel Xeon).", "r²SCAN+rVV10 single point (12 atoms, 336 k-points): 42 s on 16 vCPUs (AMD EPYC).", "Together these used 26 vCPU-minutes."]}}